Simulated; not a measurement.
{"formula": "MgCd2ZnTe4", "space_group": "I-4", "property": "spin–orbit splittings at the band edges", "method": {"name": "r²SCAN with spin–orbit coupling", "program": "dft", "known_error": "In our tests on 11 semiconductors with no atom heavier than tellurium, r²SCAN's split-off energies were typically 5% under the measured ones (in Carrier and Wei, arXiv:cond-mat/0403409), while its gaps are usually too narrow, and its spin splittings have had only one test against measurement (Sakano et al., arXiv:1205.3005)."}, "notes": ["The bands, and so the gap, were made self-consistent with spin–orbit coupling, with no atom moved.", "The remaining notes are on the crystal's structure and ground state.", "The gap in r²SCAN+rVV10 is typically 20 to 30% too narrow, by our tests.", "With spin–orbit coupling a gap in r²SCAN+rVV10 is usually too narrow, so it needn't be nearer the real one than the gap without."], "values": {"r²SCAN_gap_without_the_coupling_eV": 1.79, "r²SCAN_gap_with_the_coupling_eV": 1.53, "valence_top_at": "Γ", "conduction_bottom_at": "Γ", "valence_split_off_energy_eV": 0.84, "valence_spin_splitting_meV": 0, "valence_spin_splitting_coefficient_α_eV_Å": "under 0.05", "conduction_spin_splitting_meV": 0, "conduction_spin_splitting_coefficient_α_eV_Å": "under 0.05"}, "structure": {"cell": {"a": 6.389, "c": 12.758}, "sites": [["Mg", "2a", 0, 0, 0], ["Cd", "2b", 0, 0, 0.5], ["Cd", "2c", 0, 0.5, 0.25], ["Zn", "2d", 0, 0.5, 0.75], ["Te", "8g", 0.2346, 0.2595, 0.871]], "relaxed_in": "r²SCAN+rVV10", "starting_structure": "a calculated one from the Open Quantum Materials Database"}, "ground_state": {"method": "r²SCAN+rVV10", "program": "dft", "energy_above_hull_meV_per_atom": 8, "magnetic_order": "none"}, "notes_on_the_results": {"notes": ["Without the coupling, the valence edge at Γ has three levels within 5.7 meV. With it, the second pair of levels there lies 3.6 meV lower than the first, and the third 838 meV lower. That fits one threefold level which the crystal field has split, with a split-off energy of 836 meV, though the levels' orbitals weren't examined.", "Without the coupling, the conduction edge isn't a threefold level that lies clear of the other bands, so it gets no split-off energy.", "Spins at the valence edge: the band's two branches lie within 1 meV of each other. Near Γ they have no splitting that is linear in k, or one with a coefficient under 0.05 eV Å.", "Spins at the conduction edge: the band's two branches lie within 1 meV of each other. Near Γ they have no splitting that is linear in k, or one with a coefficient under 0.05 eV Å."]}, "run_times": {"this_property": ["r²SCAN single point, 2 runs (8 atoms): 5 s (32 k-points) and 19 s (128 k-points) on 4 vCPUs.", "r²SCAN single point with band energies, 2 runs (8 atoms, 32 k-points): 8 s (bands at 13 k-points) and 39 s (bands at 49 k-points) on 4 vCPUs.", "r²SCAN+SOC single point with band energies (8 atoms, 32 k-points, with a search for the band edges): 89 s on 16 vCPUs (AMD EPYC).", "Together these used 28 vCPU-minutes."]}}